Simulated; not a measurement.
{"formula": "BaMgCoGa2", "space_group": "P4/mmm", "property": "relaxed structure and formation energy", "method": {"name": "r²SCAN", "program": "dft", "known_error": "On magnetic metals in our tests, it missed measured formation enthalpies by 0.08 eV per atom and volumes by 2% on average. Its competing phases and elements may have used any of our builds. Put on one zero, their energies agreed within 0.13 meV per atom in nine of ten, but about one magnetic run in fifty ended in another state."}, "notes": ["A learned potential took the relaxation's first steps, and DFT finished it. No distortion of lower symmetry was looked for, except any that an order of spins or orbitals brings, so the crystal may be unstable against one.", "The hull is built from a list of measured and predicted phases of these elements, in the same method. Most of those were relaxed by a learned potential and then loosely by DFT, which in a few left the potential's cell as it was.", "In our tests the cohesive energies of 22 transition metals missed by 0.4 eV per atom on average, and a compound carries its elements' errors in proportion.", "The states at the Fermi level are averaged over about 0.1 eV.", "Our list of phases has no other structure of this formula, so none was compared.", "r²SCAN puts the magnetic metals Cr, Fe and Co too low in energy beside many of their compounds, so one that has been made can seem unstable, most of all where that element is among its competing phases. In our tests, the formation energies of CoSb, Co₂P, Zr₂Co, HfCo₂, FeGe, FeSi and Cr₃Si lay about 0.1 to 0.2 eV per atom above measured ones, but those of Pt's alloys with Cr or Fe (CrPt₃, FePt, FePt₃ and Fe₃Pt) lay about as far below.", "r²SCAN can give a metal moments that are too large, or that the real one lacks, and can choose the wrong order."], "values": {"formation_energy_eV_per_atom": -0.251, "energy_above_hull_meV_per_atom": 117, "cohesive_energy_eV_per_atom": 3.08, "band_gap_eV": 0.0, "states_at_fermi_level_per_eV_per_atom": 0.26, "unenhanced_sommerfeld_coefficient_mJ_per_K2_per_mol_of_atoms": 0.62, "density_g_per_cm3": 5.5, "volume_Å3_per_atom": 21.73, "magnetic_order": "ferromagnetic", "kind_of_order_is_decided_in_this_method": true, "net_moment_μB_per_formula_unit": 0.91, "dimensions_of_bonding": 3, "is_polar": false, "nearest_neighbours_Å": {"Co–Ga": 2.35, "Mg–Co": 2.46, "Ba–Mg": 3.32}, "neighbours": {"Ba": "4 Mg at 3.32 Å and 8 Ga at 3.40 Å [cuboctahedron]", "Mg": "2 Co at 2.46 Å (180° apart) and 4 Ba at 3.32 Å", "Co": "4 Ga at 2.35 Å and 2 Mg at 2.46 Å", "Ga": "2 Co at 2.35 Å (180° apart), 4 Ga at 3.32 Å, 4 Ba at 3.40 Å and 4 Mg at 3.40 Å"}, "lowest_mixture_of_other_formulas": [{"formula": "BaMg2Ga2", "space_group": "I4/mmm", "share_of_atoms": 0.5, "formation_energy_eV_per_atom": -0.389, "structure_is_from": "OQMD"}, {"formula": "BaGa2", "space_group": "P6/mmm", "share_of_atoms": 0.3, "formation_energy_eV_per_atom": -0.577, "structure_is_from": "the Materials Project"}, {"formula": "Co", "share_of_atoms": 0.2}], "energy_above_that_mixture_meV_per_atom": 117}, "structure": {"cell": {"a": 4.7, "c": 4.919}, "sites": [["Ba", "1a", 0, 0, 0], ["Mg", "1c", 0.5, 0.5, 0], ["Co", "1d", 0.5, 0.5, 0.5], ["Ga", "2e", 0, 0.5, 0.5]], "relaxed_in": "r²SCAN", "before_relaxation": {"source": "a calculated one from the Alexandria database", "space_group": "P4/mmm", "cell": {"a": 4.737, "c": 4.939}, "sites": [["Ba", "1a", 0, 0, 0], ["Mg", "1c", 0.5, 0.5, 0], ["Co", "1d", 0.5, 0.5, 0.5], ["Ga", "2e", 0, 0.5, 0.5]]}}, "notes_on_the_results": {"notes": ["The formation energy is relative to bcc Ba, hcp Mg, ferromagnetic fcc Co (lower in r²SCAN than its usual form) and α-Ga.", "Its electrons could fill whole bands, but these overlap the next by at least 1.17 eV."]}, "run_times": {"relaxation_and_ground_state": ["The learned potential PET-OMat, first guess at the structure, which DFT may not use (5 atoms): 8 s on 4 vCPUs (Intel Xeon).", "r²SCAN single point, 10 runs: from 8 s (5 atoms, 288 k-points, light settings) to 27 s (10 atoms, 144 k-points, spin-polarised, light settings) on 4 vCPUs (AMD EPYC), summing to 2.8 min.", "r²SCAN single point, 3 runs (spin-polarised): from 14 s (10 atoms, 432 k-points) to 29 s (20 atoms, 224 k-points) on 16 vCPUs (AMD EPYC), summing to 62 s.", "r²SCAN relaxation (5 atoms, 320 k-points, spin-polarised, 5 steps): 31 s on 4 vCPUs (AMD EPYC).", "r²SCAN relaxation (10 atoms, 192 k-points, spin-polarised, 5 steps): 12 s on 16 vCPUs (AMD EPYC).", "r²SCAN single point with band energies (5 atoms, 810 k-points, bands at 193 k-points, spin-polarised): 13 s on 16 vCPUs (AMD EPYC).", "Together these used 37 vCPU-minutes."]}}